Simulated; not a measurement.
{"formula": "CaPbMgCl6", "space_group": "P-31c", "property": "Bader charges", "method": {"name": "r²SCAN+rVV10, with Bader's analysis of the density", "program": "our DFT code", "known_error": "In our tests on over 100 crystals, our DFT code's and VASP's mean charges of an element differed by 0.01 e in the median, and by about 0.3 e at most, in perchlorates, where our DFT code's match a calculation with all the electrons."}, "notes": ["A Bader charge is not an oxidation state: in a salt it's usually smaller, and in an alloy it also counts how the atoms share the space.", "Our own script averages the atoms' charges, and gives any maximum of the density on a bond between two like atoms of a non-metal or metalloid to those atoms.", "The values leave out spin–orbit coupling.", "The remaining notes are on the crystal's structure and ground state.", "Without spin–orbit coupling, the gap in r²SCAN+rVV10 of a halide of Tl or Pb is typically about 10% too narrow.", "With spin–orbit coupling a gap in r²SCAN+rVV10 is usually too narrow, so it needn't be nearer the real one than the gap without."], "structure": {"cell": {"a": 6.75, "c": 12.163}, "sites": [["Ca", "2c", "1/3", "2/3", 0.25], ["Pb", "2b", 0, 0, 0], ["Mg", "2d", "2/3", "1/3", 0.25], ["Cl", "12i", 0.0237, 0.3693, 0.6313]], "relaxed_in": "r²SCAN+rVV10", "starting_structure": "a calculated one from the Alexandria database"}, "values": {"mean_charges_e": {"Ca": 1.6, "Pb": 1.39, "Mg": 1.74, "Cl": -0.79}, "mean_basin_volumes_Å3": {"Ca": 13.0, "Pb": 24.4, "Mg": 5.5, "Cl": 32.6}}, "ground_state": {"method": "r²SCAN+rVV10", "program": "our DFT code", "energy_above_hull_meV_per_atom": 34, "magnetic_order": "none"}, "run_times": {"this_property": ["Our DFT code, r²SCAN+rVV10 single point with Bader charges (18 atoms, 108 k-points): 13 s on 16 vCPUs (Intel Xeon)."]}}